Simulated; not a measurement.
{"formula": "Cu2ZnSiSe2S2", "space_group": "C2", "property": "spontaneous polarisation and its reversal", "method": {"name": "r²SCAN, with a search for a non-polar structure from which the Berry phase could be followed, at 0 K", "program": "The DFT code, with our own scripts for that search", "known_error": "The error of these figures isn't known, since our tests against measurement counted no such run."}, "notes": ["Of six far references that were found, DFT was given only the two that a learned potential, PET-OMat, chose after relaxing each itself. No value here is the potential's.", "References were sought only in the crystal's primitive cell. An antipolar order that needs a larger cell wasn't tried, and could lie far lower, even below the crystal.", "The search can miss a real ferroelectric, as in our tests it did NaNO₂, which reverses by turning its groups.", "The remaining notes are on the crystal's structure and ground state.", "r²SCAN puts Cu's and Ag's filled d levels too high, so such a compound's gap is typically 0.6 to 1.1 eV too narrow, and can close."], "caution": "Some of these results are doubtful; see the notes after them.", "structure": {"cell": {"a": 12.006, "b": 5.363, "c": 5.373, "beta": 116.04}, "sites": [["Cu", "4c", 0.2502, 0, 0.2811], ["Zn", "2a", 0, 0.4911, 0], ["Si", "2b", 0, 0.0148, 0.5], ["Se", "4c", 0.1277, 0.7682, 0.8631], ["S", "4c", 0.1204, 0.2381, 0.3859]], "relaxed_in": "r²SCAN", "starting_structure": "a calculated one from the Open Quantum Materials Database"}, "values": {"spontaneous_polarisation_μC_per_cm2": null, "switching_barrier_upper_bound_meV_per_atom": null, "polar_well_depth_upper_bound_meV_per_atom": null, "ideal_switching_field_upper_bound_MV_per_cm": null}, "ground_state": {"method": "r²SCAN", "program": "dft", "energy_above_hull_meV_per_atom": 10, "magnetic_order": "none"}, "notes_on_the_results": {"notes": ["This run failed a check, so its figures are only in these notes, as calculated, and aren't given as values. The non-polar structure that was found is so distant that, without a firm path to it, it says little of the polar well.", "No polarisation or barrier is given. The reference is a non-polar structure halfway to the reversed crystal, but it has no gap, or one under 0.15 eV, in r²SCAN (whose gaps are usually too narrow). Each atom is taken straight to a nearby place of its kind in the reversed copy, so routes on which a group turns far, and most on which layers slide, aren't tried.", "Relaxed with its symmetry held, the reference has space group Immm, and came out 835 meV per atom above the crystal.", "With its own axes and origin, it has a = 3.558 Å, b = 5.154 Å and c = 16.462 Å, with Cu at 4i (0, 0, 0.2244), Zn at 2a (0, 0, 0), Si at 2c (0.5, 0.5, 0), Se at 4j (0.5, 0, 0.1266) and S at 4i (0, 0, 0.3561).", "The reference lies so high that it says little of how firmly the crystal is polar, and no depth is given for the polar well.", "The search found only far references, which take a large shear, or a shift of over 1.2 Å for some atom or 0.56 Å as a root mean square. A real crystal may well not switch by so long a route."]}, "run_times": {"this_property": ["The learned potential PET-OMat, screening of polarisation-switching paths (8 atoms, 6 paths): 24 s on 4 vCPUs (Intel Xeon).", "r²SCAN relaxation, 2 runs (8 atoms, 64 k-points): 22 s (12 steps) and 34 s (21 steps) on 4 vCPUs (Intel Xeon).", "r²SCAN relaxation, 4 runs (8 atoms): from 9 s (225 k-points, 7 steps) to 16 s (288 k-points, 7 steps) on 16 vCPUs, summing to 48 s.", "r²SCAN single point (8 atoms, 560 k-points): 26 s on 4 vCPUs (Intel Xeon).", "Together these used 20 vCPU-minutes."]}}